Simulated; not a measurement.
{"formula": "IrTe6Br3", "space_group": "R-3c", "property": "orbital make-up of the electronic states", "method": {"name": "r²SCAN+rVV10, with Löwdin's projections of the states", "program": "our DFT code", "known_error": "In our tests on 61 crystals, our DFT code and VASP agreed within 0.05 eV on a centre and 1 point on a share nine times in ten, but another choice of orbitals often changes a share by 10 to 60% of itself, and typically moves a centre by 0.1 eV, or by 0.3 for an early metal's d and 0.7 for a metal's p."}, "notes": ["Our DFT code projects the states on free atoms' orbitals, made orthogonal by Löwdin's method, and our own script averages over energy, so counts and shares are approximate.", "A shell's centre is the mean energy of the middle 80% of its filled states, over all its element's atoms, and its marks are the means around their 10% and 90% points. Its count includes its share of the bonds, so a formally empty shell has one too.", "Energies are from the valence-band top, and states are counted down to −12 eV, or −17 for Te 5s, Te 5p and Br 4p. A shell may have gaps between its marks, so its centre is a mean and needn't be a level. Weight in a distant band can pull a mark far out, and the centre too.", "The shares of the highest filled and the lowest empty state are means over any states that are degenerate with them. Those within 0.3 eV can differ, since a flatter band nearby can outweigh that state.", "The rest of the states lies in shells that aren't named, such as most elements' outer s, or in no orbital, as between the atoms. Most metals' empty p shells aren't projected on, so their neighbours' counts and shares take in part of that weight.", "These states are calculated without spin–orbit coupling, which would split Br 4p, Ir 5d and Te 5p.", "The remaining notes are on the crystal's structure and ground state.", "In our tests on compounds of Rh, Ir, Pd, Pt or Au with oxygen or a halogen, the gap in r²SCAN+rVV10 was typically 30 to 50% narrower than HSE06's, which may itself be too wide.", "With spin–orbit coupling a gap in r²SCAN+rVV10 is usually too narrow, so it needn't be nearer the real one than the gap without."], "caution": "The crystal's structure or ground state is in some doubt; see the notes after the results.", "values": {"filled_shells": {"Ir 5d": {"electrons_per_atom": 8.1, "centre_eV": -2.45, "lower_mark_eV": -4.6, "upper_mark_eV": -0.7}, "Te 5s": {"electrons_per_atom": 1.9, "centre_eV": -10.96, "lower_mark_eV": -13.1, "upper_mark_eV": -5.9}, "Te 5p": {"electrons_per_atom": 3.8, "centre_eV": -2.95, "lower_mark_eV": null, "upper_mark_eV": -0.5}, "Br 4p": {"electrons_per_atom": 5.4, "centre_eV": -2.13, "lower_mark_eV": -4.3, "upper_mark_eV": -0.7}}, "shares_within_0.3_eV_of_the_valence_band_top_percent": {"Te 5p": 74, "Br 4p": 17, "Ir 5d": 4, "Te 5s": 2, "the rest": 2}, "shares_within_0.3_eV_of_the_conduction_band_bottom_percent": {"Te 5p": 72, "Br 4p": 16, "Te 5s": 4, "Ir 5d": 2, "the rest": 5}, "shares_of_the_highest_filled_state_percent": {"Te 5p": 93, "Br 4p": 4, "Te 5s": 1, "the rest": 2}, "shares_of_the_lowest_empty_state_percent": {"Te 5p": 74, "Br 4p": 15, "Te 5s": 5, "Ir 5d": 1, "the rest": 6}}, "structure": {"cell": {"a": 14.773, "c": 9.832}, "sites": [["Ir", "6a", 0, 0, 0.25], ["Te", "36f", 0.0746, 0.1715, 0.0951], ["Br", "18e", 0.7296, 0, 0.25]], "relaxed_in": "r²SCAN+rVV10", "starting_structure": "a calculated one from the Materials Project"}, "ground_state": {"method": "r²SCAN+rVV10", "program": "our DFT code", "energy_above_hull_meV_per_atom": 0, "magnetic_order": "none"}, "notes_on_the_results": {"notes": ["Part of Te 5p lies far down, among the s bands, which pull its lower mark down to −6.2 eV, so that isn't given as a value.", "The remaining notes are on the crystal's structure and ground state.", "The ground state's band edges weren't searched for again with spin–orbit coupling, so its gap with that may be too wide."]}, "run_times": {"this_property": ["Our DFT code, r²SCAN+rVV10 single point with density of states (20 atoms, 4×4×4 k-mesh, 7×7×7 k-mesh for the density of states): 46 s on 16 vCPUs (AMD EPYC)."]}}